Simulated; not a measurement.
{"material": "amorphous SiO₂/largely crystalline HfO₂ with an oxide layer of Ge, at 10.9×10¹⁴ cations/cm²", "family": "thinner and thicker dipole layers between amorphous silica and largely crystalline hafnia", "design": {"dopant": "Ge", "codopant": null, "share": 50, "cations": 12}, "added_cations_1e14_per_cm2": {"Ge": 10.88}, "method": "Learned potentials made this structure. NEP89 quenched the two films, and PET-MAD relaxed them, and then, with every mass set to 25 u, melted the middle of the stack at 5000 K, held it at 3200 K for 4.5 ps, cooled it to 1400 K in 9 ps and then to 100 K, and relaxed it. r²SCAN at 500 eV (PAW, Γ point, dipole correction) then relaxed it for up to 12 steps, towards 0.12 eV/Å. Atoms tagged 0 stayed where the potentials put them, and those tagged 2 moved as one body. The undoped stacks' and crystalline oxides' values were calculated beforehand in the DFT code, with the same PAW files. A threshold shift is the vacuum step of a blank, which is the same stack with a layer of HfO₂, less this stack's. The blank's layer has as many cations as this one. What HSE06 adds to the blank is taken from a blank with eight. No cell was tested for whether bonds still join the silica to the hafnia.", "check_against_measurements": "At this dose the method failed its check. With La, Al and Y, mean shifts from the blank were 0.37 V off, where predicting no shift gives 0.29, though the three came out in the measured order. From the stack with no layer, which wasn't the check's zero, they were 0.20 V off. The measured values were interpolated or scaled from other doses, and the other elements and quantities are unchecked at this one. No measured shift was compared for Ge.", "limits": "There is no silicon channel, gate metal or fixed charge, and the layer was put at the interface by hand. The potentials have no explicit long-range electrostatics. PET-MAD's energies favour large dipoles more than r²SCAN's do, so it probably exaggerates differences between layers. The slab's free faces can set its gap. The melt's height is fixed by an assumed volume for each oxide, which the added thickness mostly repeats.", "note": "This is one small glass. Its step scatters from glass to glass by 0.6 to 1.2 V, depending on the layer, so only the mean of many is a prediction. A state's shares are as the DFT code divides it among the atoms, and another division would give other shares.", "zero_of_the_shifts": "The blank only adds HfO₂ to HfO₂, which should shift nothing, yet its vacuum step lies 0.41 ± 0.05 V from that of the stack with no layer, for an unknown cause. So the zero of these shifts is unsure by about that much, and those from the blank were mostly more negative than the measured ones. This layer's mean shift is negative from the blank and positive from the stack with no layer, so the calculation doesn't show which way it moves a threshold.", "threshold_shift_of_all_cells_V": {"mean": -0.323, "standard_error": 0.074, "cells": 127, "mean_from_the_stack_with_no_layer": 0.088}, "r2SCAN": {"vacuum_step_hafnia_less_silica_eV": -1.781, "slab_gap_eV": 3.291, "highest_filled_state_shares": {"Si": 0.0, "O": 0.94, "Hf": 0.06, "Ge": 0.0}, "lowest_empty_state_shares": {"Si": 0.0, "O": 0.36, "Hf": 0.64, "Ge": 0.0}, "threshold_shift_V": 1.139, "largest_force_left_eV_per_angstrom": 0.103, "dopants": {"Ge": {"effective_coordination_number": 4.14, "oxygen_bond_angstrom": 1.764, "share_of_its_oxygens_on_Si": 0.36, "share_of_its_oxygens_on_Hf": 0.38}}, "Si_O_Si_bridges": 40, "oxygens_on_one_Si": 16, "O_O_bonds": 0}, "structure_from_the_learned_potentials": {"cell_angstrom": [10.5, 10.5, 31.0], "elements": "Si Si O O Si O Si O Si Si O O O O O O Si O O Si O O Si O O O O O Si O O O O Si O O Si Si O O Si O Si Si O O Si Si O O O O O O Si O O O O O O O Si O O Si O Si Si O O Si O O O O O O Hf O Hf O O O Hf O O O O O O O Hf O O Hf O O O Hf O Hf Hf Hf Hf O Hf O Hf Hf O Hf O O O O O Hf O O Hf Hf O O Hf Hf O O O O O O O O O Hf Hf O O O Hf O Hf Hf O O Ge O O O Ge Ge Ge O O Ge Ge Ge O O Ge O O O O O O O Ge O O O Ge O O Ge Ge O O O", "tags": "010100001110000111011110010011111110011000011100010101100011100111101110222111122111211111221222111121221221211221212112212121111211122211211112111111111111111111111111111111111111", "positions_angstrom": [[4.026, 0.804, 6.347], [1.027, 7.944, 15.607], [7.85, 9.579, 5.501], [7.81, 6.783, 10.284], [6.425, 9.243, 6.258], [7.815, 1.216, 8.715], [9.622, 6.257, 6.176], [5.628, 2.714, 8.994], [1.935, 6.722, 10.771], [3.509, 6.172, 12.381], [2.05, 3.934, 14.581], [0.784, 2.546, 5.656], [5.471, 4.987, 5.707], [0.204, 5.222, 5.476], [9.85, 6.064, 7.795], [3.545, 7.048, 10.975], [7.052, 2.296, 9.679], [2.058, 9.929, 9.82], [6.724, 6.075, 7.768], [6.5, 6.415, 9.324], [10.458, 4.444, 9.954], [3.642, 3.822, 10.436], [9.344, 3.774, 10.898], [9.876, 7.841, 5.829], [8.093, 5.905, 5.666], [2.009, 5.553, 11.954], [2.8, 4.302, 5.595], [1.184, 4.244, 7.669], [8.713, 7.972, 14.908], [6.673, 1.887, 11.202], [1.546, 6.321, 9.273], [2.064, 1.972, 9.493], [1.072, 6.441, 15.04], [4.74, 4.046, 9.274], [5.67, 5.182, 9.911], [3.598, 0.368, 7.88], [8.024, 10.09, 8.624], [3.256, 8.732, 13.857], [4.802, 5.327, 12.819], [4.524, 2.376, 6.191], [1.084, 0.961, 5.959], [5.212, 10.276, 5.874], [9.383, 9.387, 6.071], [7.092, 8.242, 10.658], [3.269, 7.155, 13.613], [4.502, 2.717, 12.83], [1.238, 4.073, 6.057], [2.177, 0.593, 8.669], [4.113, 4.438, 7.848], [1.924, 2.277, 12.31], [6.049, 7.687, 5.86], [5.818, 7.864, 9.684], [2.629, 0.649, 5.478], [8.016, 9.475, 10.122], [5.394, 1.522, 12.126], [6.734, 9.429, 7.861], [9.28, 9.691, 7.676], [1.032, 0.646, 7.547], [8.106, 3.504, 9.88], [9.869, 2.389, 11.579], [1.039, 8.003, 11.226], [10.432, 10.447, 5.378], [4.257, 4.004, 6.29], [6.076, 0.609, 13.253], [8.564, 7.188, 16.317], [1.615, 9.516, 11.341], [7.613, 9.152, 14.68], [0.467, 5.274, 8.689], [0.443, 1.565, 12.456], [6.601, 8.505, 12.162], [2.764, 9.526, 12.516], [6.55, 6.152, 6.174], [5.386, 9.808, 24.81], [7.852, 8.389, 23.468], [2.837, 9.932, 24.924], [8.859, 1.221, 16.152], [0.084, 9.682, 20.651], [0.091, 1.181, 22.796], [1.16, 3.338, 18.556], [10.36, 9.96, 24.967], [9.688, 1.385, 24.614], [2.273, 6.399, 21.024], [0.151, 8.361, 22.93], [2.514, 8.4, 19.386], [9.455, 4.723, 24.481], [10.353, 7.112, 19.569], [4.923, 3.416, 20.182], [7.992, 8.14, 19.453], [0.184, 4.479, 22.817], [9.3, 6.412, 22.138], [2.948, 6.59, 24.851], [7.876, 4.537, 23.297], [3.96, 1.37, 21.312], [0.452, 3.048, 24.76], [8.321, 6.415, 24.942], [6.608, 9.994, 23.241], [4.735, 6.428, 20.077], [3.91, 10.275, 17.194], [0.624, 1.532, 19.532], [9.122, 8.14, 21.143], [5.416, 1.333, 23.005], [3.746, 8.057, 21.115], [4.091, 8.272, 24.362], [1.781, 3.044, 23.235], [5.278, 0.086, 18.641], [2.604, 8.299, 22.948], [1.493, 9.995, 23.317], [3.372, 6.685, 17.427], [4.143, 1.085, 24.615], [9.472, 0.937, 20.845], [4.414, 6.652, 22.569], [9.513, 8.064, 24.519], [0.261, 6.475, 24.823], [6.973, 7.142, 21.434], [2.682, 4.837, 23.007], [8.436, 2.598, 21.407], [5.669, 1.776, 25.622], [3.916, 4.942, 21.27], [8.206, 10.04, 21.534], [8.539, 2.995, 25.323], [6.817, 6.364, 23.424], [9.145, 4.603, 21.189], [7.927, 0.905, 23.893], [0.061, 4.221, 19.9], [4.211, 4.972, 24.516], [9.374, 7.869, 17.975], [4.686, 3.813, 15.229], [2.603, 10.128, 21.339], [5.296, 4.373, 22.833], [3.368, 3.049, 24.685], [5.245, 8.901, 19.846], [5.676, 2.138, 18.177], [2.797, 3.002, 21.414], [5.44, 6.801, 24.798], [2.621, 1.181, 23.093], [1.575, 6.499, 23.253], [6.877, 2.725, 19.875], [4.94, 9.113, 22.512], [5.9, 4.328, 25.302], [6.869, 10.161, 17.54], [1.688, 10.211, 19.507], [3.407, 0.897, 19.436], [1.887, 6.538, 18.758], [6.729, 2.842, 24.383], [8.368, 1.48, 19.073], [5.334, 4.633, 17.678], [4.343, 3.417, 18.384], [6.283, 7.136, 18.008], [8.624, 6.92, 13.688], [9.784, 4.427, 14.842], [2.941, 0.995, 16.512], [8.7, 5.179, 13.714], [3.007, 2.284, 10.928], [9.013, 4.8, 12.068], [5.836, 0.993, 20.503], [3.483, 2.978, 14.28], [5.569, 5.073, 14.397], [0.026, 1.531, 15.758], [0.113, 1.518, 14.038], [3.0, 2.586, 17.443], [6.296, 7.4, 19.76], [0.425, 3.018, 16.6], [2.849, 4.456, 19.136], [9.667, 9.815, 18.015], [3.26, 1.34, 14.848], [5.53, 6.445, 15.472], [0.974, 5.144, 17.409], [2.241, 8.903, 15.113], [5.026, 6.28, 17.161], [7.589, 4.581, 19.97], [1.234, 0.534, 16.661], [4.231, 1.008, 11.082], [8.388, 0.432, 17.625], [0.868, 7.851, 17.248], [4.744, 9.124, 14.334], [0.842, 4.769, 15.612], [6.281, 9.428, 13.607], [7.156, 4.469, 14.094], [10.182, 8.693, 15.015], [0.485, 0.066, 11.847]]}, "structure_after_r2SCAN": {"cell_angstrom": [10.5, 10.5, 31.0], "elements": "Si Si O O Si O Si O Si Si O O O O O O Si O O Si O O Si O O O O O Si O O O O Si O O Si Si O O Si O Si Si O O Si Si O O O O O O Si O O O O O O O Si O O Si O Si Si O O Si O O O O O O Hf O Hf O O O Hf O O O O O O O Hf O O Hf O O O Hf O Hf Hf Hf Hf O Hf O Hf Hf O Hf O O O O O Hf O O Hf Hf O O Hf Hf O O O O O O O O O Hf Hf O O O Hf O Hf Hf O O Ge O O O Ge Ge Ge O O Ge Ge Ge O O Ge O O O O O O O Ge O O O Ge O O Ge Ge O O O", "tags": "010100001110000111011110010011111110011000011100010101100011100111101110222111122111211111221222111121221221211221212112212121111211122211211112111111111111111111111111111111111111", "positions_angstrom": [[4.026, 0.804, 6.347], [0.891, 8.0, 15.526], [7.85, 9.579, 5.501], [7.778, 6.814, 10.282], [6.425, 9.243, 6.258], [7.815, 1.216, 8.715], [9.622, 6.257, 6.176], [5.628, 2.714, 8.994], [1.886, 6.773, 10.734], [3.436, 6.222, 12.353], [1.974, 4.105, 14.409], [0.784, 2.546, 5.656], [5.471, 4.987, 5.707], [0.204, 5.222, 5.476], [9.85, 6.064, 7.795], [3.484, 7.129, 10.972], [7.051, 2.289, 9.681], [2.056, 9.906, 9.786], [6.724, 6.075, 7.768], [6.481, 6.43, 9.317], [10.454, 4.459, 9.96], [3.63, 3.83, 10.41], [9.338, 3.807, 10.914], [9.876, 7.841, 5.829], [8.093, 5.905, 5.666], [1.958, 5.595, 11.9], [2.8, 4.302, 5.595], [1.184, 4.244, 7.669], [8.577, 7.983, 14.901], [6.662, 1.855, 11.196], [1.539, 6.346, 9.237], [2.035, 1.957, 9.511], [0.908, 6.513, 14.938], [4.747, 4.051, 9.268], [5.663, 5.194, 9.912], [3.598, 0.368, 7.88], [8.024, 10.09, 8.624], [3.159, 8.755, 13.829], [4.729, 5.363, 12.753], [4.524, 2.376, 6.191], [1.084, 0.961, 5.959], [5.212, 10.276, 5.874], [9.383, 9.387, 6.071], [7.044, 8.262, 10.649], [3.185, 7.173, 13.612], [4.499, 2.749, 12.793], [1.238, 4.073, 6.057], [2.177, 0.593, 8.669], [4.113, 4.438, 7.848], [1.958, 2.325, 12.317], [6.049, 7.687, 5.86], [5.777, 7.873, 9.667], [2.629, 0.649, 5.478], [7.986, 9.486, 10.127], [5.374, 1.531, 12.117], [6.734, 9.429, 7.861], [9.28, 9.691, 7.676], [1.032, 0.646, 7.547], [8.103, 3.493, 9.909], [9.88, 2.462, 11.654], [0.964, 8.037, 11.187], [10.432, 10.447, 5.378], [4.257, 4.004, 6.29], [6.016, 0.628, 13.272], [8.474, 7.2, 16.315], [1.576, 9.535, 11.295], [7.464, 9.144, 14.701], [0.467, 5.274, 8.689], [0.472, 1.599, 12.457], [6.519, 8.53, 12.144], [2.705, 9.541, 12.48], [6.55, 6.152, 6.174], [5.272, 9.981, 24.649], [7.738, 8.562, 23.306], [2.722, 10.105, 24.762], [8.968, 1.224, 16.103], [0.002, 9.855, 20.594], [-0.008, 1.378, 22.653], [1.158, 3.481, 18.49], [10.245, 10.133, 24.805], [9.574, 1.558, 24.452], [2.168, 6.574, 20.869], [0.05, 8.521, 22.788], [2.394, 8.558, 19.211], [9.341, 4.896, 24.32], [10.196, 7.21, 19.518], [4.874, 3.618, 20.039], [7.878, 8.319, 19.338], [0.084, 4.666, 22.659], [9.149, 6.6, 22.075], [2.834, 6.762, 24.69], [7.762, 4.71, 23.136], [3.819, 1.476, 21.117], [0.337, 3.221, 24.599], [8.207, 6.588, 24.78], [6.494, 10.166, 23.079], [4.612, 6.619, 19.913], [4.15, 10.47, 16.928], [0.552, 1.704, 19.469], [8.984, 8.329, 21.052], [5.302, 1.506, 22.844], [3.612, 8.265, 20.954], [3.977, 8.445, 24.201], [1.667, 3.217, 23.073], [5.312, 0.246, 18.514], [2.49, 8.472, 22.786], [1.378, 10.168, 23.156], [3.288, 6.816, 17.24], [4.029, 1.258, 24.453], [9.416, 1.12, 20.764], [4.292, 6.848, 22.409], [9.399, 8.237, 24.357], [0.147, 6.648, 24.661], [6.849, 7.308, 21.287], [2.567, 5.01, 22.846], [8.386, 2.814, 21.284], [5.554, 1.949, 25.461], [3.813, 5.123, 21.114], [8.099, 10.233, 21.395], [8.424, 3.168, 25.161], [6.703, 6.537, 23.263], [9.085, 4.825, 21.029], [7.813, 1.078, 23.731], [0.027, 4.397, 19.778], [4.096, 5.146, 24.355], [9.293, 7.978, 17.922], [4.553, 3.872, 15.153], [2.48, 10.287, 21.159], [5.193, 4.575, 22.677], [3.253, 3.222, 24.524], [5.152, 9.088, 19.73], [5.69, 2.317, 18.063], [2.698, 3.151, 21.232], [5.325, 6.974, 24.637], [2.507, 1.354, 22.932], [1.46, 6.672, 23.092], [6.832, 2.913, 19.774], [4.815, 9.306, 22.362], [5.785, 4.501, 25.141], [6.961, 10.259, 17.525], [1.492, 10.346, 19.268], [3.323, 0.948, 19.222], [1.851, 6.666, 18.61], [6.614, 3.015, 24.222], [8.341, 1.673, 18.98], [5.328, 4.831, 17.533], [4.361, 3.611, 18.25], [6.143, 7.387, 17.853], [8.503, 6.931, 13.685], [9.68, 4.445, 14.842], [3.022, 1.154, 16.49], [8.615, 5.191, 13.693], [3.018, 2.292, 10.904], [8.978, 4.863, 12.049], [5.745, 1.174, 20.382], [3.358, 3.063, 14.144], [5.495, 5.089, 14.324], [0.141, 1.52, 15.759], [0.202, 1.453, 14.044], [3.026, 2.756, 17.368], [6.176, 7.583, 19.612], [0.509, 3.052, 16.51], [2.821, 4.654, 19.016], [9.746, 9.942, 18.07], [3.029, 1.471, 14.792], [5.505, 6.523, 15.32], [0.914, 5.225, 17.304], [2.102, 8.963, 15.044], [4.958, 6.454, 16.996], [7.525, 4.774, 19.819], [1.346, 0.596, 16.82], [4.215, 1.002, 11.078], [8.46, 0.553, 17.61], [0.764, 7.913, 17.166], [4.634, 9.164, 14.309], [0.77, 4.831, 15.512], [6.178, 9.438, 13.592], [7.071, 4.454, 14.029], [10.025, 8.756, 15.006], [0.484, 0.136, 11.77]]}, "run_times": ["melt and quench of 2 cells with the learned potential PET-MAD, 64 runs (180 atoms): 3,212 to 9,440 s each on 4 vCPUs (AMD EPYC, Intel Xeon).", "r²SCAN relaxation, 128 runs (180 atoms): 86 to 940 s each on 16 vCPUs (AMD EPYC, Intel Xeon).", "HSE06 single point, 4 runs (180 atoms): 495 to 1,134 s each on 16 vCPUs (AMD EPYC)."]}